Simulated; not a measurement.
{"material": "amorphous SiO₂/largely crystalline HfO₂ with an oxide layer of 75% Lu and 25% Ca", "family": "dipole layers between amorphous silica and largely crystalline hafnia", "design": {"dopant": "Ca", "codopant": "Lu", "share": 75}, "added_cations_1e14_per_cm2": {"Ca": 1.81, "Lu": 5.44}, "method": "Learned potentials made this structure. NEP89 quenched the two films, and PET-MAD relaxed them, and then, with every mass set to 25 u, melted the middle of the stack at 5000 K, held it at 3200 K for 4.5 ps, cooled it to 1400 K in 9 ps and then to 100 K, and relaxed it. r²SCAN at 500 eV (PAW, Γ point, dipole correction) then relaxed it for up to 12 steps, towards 0.12 eV/Å. Atoms tagged 0 stayed where the potentials put them, and those tagged 2 moved as one body. The undoped stacks' and crystalline oxides' values were calculated beforehand in the DFT code, with the same PAW files. A threshold shift is the vacuum step of a blank, which is the same stack with a layer of HfO₂, less this stack's.", "check_against_measurements": "This method missed its check: for six elements, differences between mean shifts were 0.32 V off, where 0.25 was allowed and predicting no change gives 0.44. That supports a large change's direction, and not its size. The other quantities are unchecked. No measured shift was compared for Ca. No measured shift was compared for Lu.", "limits": "There is no silicon channel, gate metal or fixed charge, and the layer was put at the interface by hand. The potentials have no explicit long-range electrostatics. PET-MAD's energies favour large dipoles more than r²SCAN's do, so it probably exaggerates differences between layers. The slab's free faces can set its gap. The melt's height is fixed by an assumed volume for each oxide, which the added thickness mostly repeats.", "note": "This is one small glass. Its step scatters from glass to glass by 0.6 to 1.2 V, depending on the layer, so only the mean of many is a prediction. A state's shares are as the DFT code divides it among the atoms, and another division would give other shares.", "zero_of_the_shifts": "The blank only adds HfO₂ to HfO₂, which should shift nothing, yet its vacuum step lies 0.26 ± 0.05 V from that of the stack with no layer, for an unknown cause. So the zero of these shifts is unsure by about that much, and those from the blank were mostly more negative than the measured ones.", "threshold_shift_of_all_cells_V": {"mean": -0.442, "standard_error": 0.078, "cells": 128, "mean_from_the_stack_with_no_layer": -0.178}, "r2SCAN": {"vacuum_step_hafnia_less_silica_eV": -2.428, "slab_gap_eV": 3.041, "highest_filled_state_shares": {"O": 0.9, "Si": 0.02, "Hf": 0.0, "Lu": 0.08, "Ca": 0.0}, "lowest_empty_state_shares": {"O": 0.39, "Si": 0.0, "Hf": 0.61, "Lu": 0.0, "Ca": 0.0}, "threshold_shift_V": 0.606, "largest_force_left_eV_per_angstrom": 0.07, "dopants": {"Ca": {"effective_coordination_number": 4.76, "oxygen_bond_angstrom": 2.365, "share_of_its_oxygens_on_Si": 0.6, "share_of_its_oxygens_on_Hf": 0.5}, "Lu": {"effective_coordination_number": 4.88, "oxygen_bond_angstrom": 2.166, "share_of_its_oxygens_on_Si": 0.54, "share_of_its_oxygens_on_Hf": 0.54}}, "Si_O_Si_bridges": 39, "oxygens_on_one_Si": 19, "O_O_bonds": 0}, "structure_from_the_learned_potentials": {"cell_angstrom": [10.5, 10.5, 29.0], "elements": "O O Si O O O O O O Si Si Si Si O O Si O Si O O O Si Si O O Si O O Si O O O O Si O Si Si O O Si O O O O O O O O Si O O O Si O O O O Si Si Si Si O Si Si O O O O O Si O O Hf O O Hf O Hf Hf O O O Hf Hf O O Hf O Hf O Hf O O O Hf O Hf O O O O O Hf O O O O O O O O O O O O O O O O Hf O O Hf Hf O O O Hf O O Hf Hf O O O Hf O O Hf Hf O Hf Hf Hf Lu Lu O O O Lu O O Lu Lu O Lu O O O O O Ca Ca", "tags": "1100100101001000111011101110101010011110011010010110010101100001001110102121212121212111222222121111122122221112111121111112112222112222122121221111111111111111111", "positions_angstrom": [[1.354, 5.155, 10.573], [4.336, 8.419, 10.006], [0.344, 5.976, 6.256], [9.718, 9.804, 5.445], [8.228, 3.661, 11.039], [4.152, 6.838, 7.943], [7.251, 0.693, 5.329], [8.035, 5.582, 9.235], [0.529, 8.757, 7.563], [5.538, 0.693, 10.72], [0.458, 9.596, 8.936], [3.5, 6.407, 6.516], [4.12, 6.519, 13.906], [6.832, 5.11, 6.806], [0.654, 3.058, 7.988], [5.507, 4.121, 6.675], [6.637, 10.434, 9.775], [9.062, 8.698, 11.279], [5.879, 4.849, 10.366], [6.113, 8.684, 7.949], [1.365, 2.433, 10.433], [4.977, 3.623, 9.817], [7.461, 4.989, 10.636], [4.323, 5.068, 6.059], [3.933, 0.363, 10.431], [7.279, 10.478, 12.939], [1.716, 3.757, 12.738], [5.189, 3.599, 8.183], [0.346, 2.06, 9.262], [5.562, 2.706, 5.803], [7.693, 8.033, 10.797], [8.28, 10.356, 7.532], [8.311, 3.724, 14.052], [6.818, 10.139, 8.216], [4.544, 0.043, 5.413], [1.191, 2.192, 16.766], [2.009, 3.779, 11.08], [4.729, 6.367, 12.465], [9.74, 9.282, 9.912], [5.759, 1.071, 5.966], [3.595, 9.379, 7.563], [2.858, 9.057, 12.18], [7.591, 5.778, 12.073], [9.48, 6.137, 7.186], [2.427, 6.582, 13.891], [8.721, 3.647, 7.536], [3.735, 7.748, 5.554], [1.816, 9.227, 9.786], [0.486, 8.895, 5.929], [9.361, 1.822, 9.875], [10.112, 7.777, 12.101], [1.92, 6.02, 6.734], [4.563, 8.34, 8.367], [7.881, 6.168, 14.614], [1.916, 9.595, 5.484], [3.537, 3.775, 10.504], [0.292, 7.362, 5.36], [3.141, 9.46, 10.655], [8.401, 5.243, 13.422], [8.717, 0.44, 6.061], [3.476, 9.358, 5.935], [0.119, 4.393, 5.777], [10.071, 3.192, 6.772], [8.731, 2.164, 11.336], [9.642, 1.796, 6.059], [0.574, 0.648, 8.559], [8.758, 9.844, 12.434], [7.088, 0.502, 14.461], [5.608, 2.26, 10.401], [8.234, 5.179, 7.673], [5.734, 10.292, 12.105], [5.866, 0.78, 7.562], [6.666, 6.004, 22.144], [2.527, 7.311, 16.475], [4.918, 7.117, 21.853], [4.83, 4.417, 19.563], [6.665, 4.631, 23.616], [8.576, 10.029, 19.354], [1.419, 3.34, 23.244], [7.232, 8.548, 19.392], [3.168, 4.631, 23.615], [2.083, 8.523, 18.79], [8.418, 8.59, 23.24], [1.419, 10.347, 19.387], [1.42, 9.845, 21.658], [3.866, 0.14, 15.209], [8.056, 4.464, 19.526], [8.408, 3.31, 17.846], [3.166, 6.004, 22.142], [3.167, 9.881, 23.616], [10.167, 0.757, 22.14], [10.167, 4.633, 23.617], [3.168, 2.19, 23.671], [6.668, 7.44, 23.669], [0.75, 8.302, 16.972], [1.419, 4.595, 21.66], [6.898, 1.845, 17.987], [10.08, 4.986, 19.574], [10.032, 6.871, 16.696], [6.833, 0.687, 19.936], [5.611, 2.686, 16.585], [8.416, 4.595, 21.661], [8.418, 3.34, 23.244], [5.252, 0.448, 17.709], [10.168, 2.192, 23.668], [3.166, 7.44, 23.667], [4.918, 1.868, 21.854], [10.168, 7.443, 23.668], [6.414, 3.207, 19.499], [8.034, 5.712, 17.889], [4.898, 5.618, 17.929], [8.416, 9.845, 21.656], [0.671, 9.074, 15.205], [10.208, 0.713, 20.069], [10.25, 9.29, 18.427], [0.594, 3.083, 18.013], [8.417, 7.119, 21.853], [1.632, 5.434, 17.897], [3.112, 5.75, 20.016], [3.982, 1.488, 16.596], [4.798, 8.147, 18.437], [6.575, 5.788, 20.03], [6.617, 7.188, 18.116], [6.667, 0.754, 22.144], [1.889, 0.851, 17.511], [9.912, 2.087, 12.422], [10.167, 9.883, 23.61], [1.418, 8.59, 23.24], [4.917, 9.842, 21.659], [1.419, 1.872, 21.853], [3.252, 6.964, 18.304], [1.593, 4.213, 19.497], [4.918, 4.593, 21.658], [6.668, 2.19, 23.67], [6.668, 9.881, 23.615], [4.918, 8.588, 23.243], [7.005, 8.138, 16.493], [8.417, 1.871, 21.853], [3.167, 0.754, 22.144], [10.432, 3.242, 13.877], [1.417, 7.12, 21.852], [9.968, 4.972, 17.308], [10.166, 6.005, 22.144], [4.918, 3.339, 23.242], [5.925, 7.953, 11.811], [5.886, 9.454, 15.3], [0.34, 4.534, 15.588], [7.472, 1.357, 11.926], [0.335, 1.924, 15.444], [2.383, 5.173, 15.708], [10.009, 5.224, 13.118], [3.289, 3.216, 19.234], [2.609, 9.071, 14.261], [5.112, 9.899, 19.535], [2.593, 2.98, 16.271], [1.05, 6.314, 12.209], [6.885, 8.744, 13.537], [4.443, 8.003, 14.544], [8.165, 0.425, 17.672], [4.424, 5.311, 14.959], [3.212, 0.421, 20.024], [6.521, 4.539, 15.564], [8.874, 8.187, 14.54]]}, "structure_after_r2SCAN": {"cell_angstrom": [10.5, 10.5, 29.0], "elements": "O O Si O O O O O O Si Si Si Si O O Si O Si O O O Si Si O O Si O O Si O O O O Si O Si Si O O Si O O O O O O O O Si O O O Si O O O O Si Si Si Si O Si Si O O O O O Si O O Hf O O Hf O Hf Hf O O O Hf Hf O O Hf O Hf O Hf O O O Hf O Hf O O O O O Hf O O O O O O O O O O O O O O O O Hf O O Hf Hf O O O Hf O O Hf Hf O O O Hf O O Hf Hf O Hf Hf Hf Lu Lu O O O Lu O O Lu Lu O Lu O O O O O Ca Ca", "tags": "1100100101001000111011101110101010011110011010010110010101100001001110102121212121212111222222121111122122221112111121111112112222112222122121221111111111111111111", "positions_angstrom": [[1.447, 5.313, 10.595], [4.336, 8.457, 10.0], [0.344, 5.976, 6.256], [9.718, 9.804, 5.445], [8.536, 3.845, 10.976], [4.152, 6.838, 7.943], [7.251, 0.693, 5.329], [8.037, 5.672, 9.203], [0.529, 8.757, 7.563], [5.46, 0.732, 10.658], [0.458, 9.596, 8.936], [3.5, 6.407, 6.516], [4.226, 6.705, 13.687], [6.832, 5.11, 6.806], [0.654, 3.058, 7.988], [5.507, 4.121, 6.675], [6.587, 10.443, 9.779], [9.046, 8.865, 11.262], [6.015, 4.786, 10.423], [6.113, 8.684, 7.949], [1.419, 2.562, 10.396], [5.031, 3.673, 9.805], [7.579, 5.066, 10.636], [4.323, 5.068, 6.059], [3.862, 0.373, 10.441], [7.351, 10.77, 12.87], [1.914, 3.785, 12.699], [5.189, 3.599, 8.183], [0.388, 2.076, 9.272], [5.562, 2.706, 5.803], [7.705, 8.144, 10.801], [8.28, 10.356, 7.532], [8.589, 4.061, 14.007], [6.818, 10.139, 8.216], [4.544, 0.043, 5.413], [1.476, 2.619, 16.708], [2.085, 3.909, 11.048], [4.762, 6.489, 12.231], [9.722, 9.276, 9.855], [5.759, 1.071, 5.966], [3.595, 9.379, 7.563], [2.791, 9.005, 12.134], [7.723, 5.898, 12.049], [9.48, 6.137, 7.186], [2.55, 6.804, 13.796], [8.721, 3.647, 7.536], [3.735, 7.748, 5.554], [1.788, 9.153, 9.791], [0.486, 8.895, 5.929], [9.433, 1.813, 9.947], [10.076, 8.018, 12.191], [1.92, 6.02, 6.734], [4.563, 8.34, 8.367], [8.252, 6.514, 14.505], [1.916, 9.595, 5.484], [3.594, 3.902, 10.448], [0.292, 7.362, 5.36], [3.12, 9.447, 10.625], [8.73, 5.549, 13.317], [8.717, 0.44, 6.061], [3.476, 9.358, 5.935], [0.119, 4.393, 5.777], [10.071, 3.192, 6.772], [8.866, 2.321, 11.386], [9.642, 1.796, 6.059], [0.574, 0.648, 8.559], [8.79, 10.17, 12.228], [7.154, 0.752, 14.416], [5.577, 2.271, 10.362], [8.234, 5.179, 7.673], [5.773, 10.516, 12.109], [5.866, 0.78, 7.562], [6.933, 6.599, 22.01], [2.765, 7.9, 16.267], [5.184, 7.712, 21.718], [5.074, 4.995, 19.444], [6.932, 5.226, 23.482], [8.818, 10.568, 19.243], [1.685, 3.935, 23.11], [7.436, 9.1, 19.274], [3.435, 5.226, 23.48], [2.334, 9.014, 18.675], [8.684, 9.186, 23.105], [1.685, 10.844, 19.281], [1.686, 10.441, 21.523], [4.068, 0.35, 15.14], [8.304, 4.992, 19.392], [8.701, 3.806, 17.728], [3.433, 6.599, 22.007], [3.433, 10.476, 23.482], [10.434, 1.352, 22.006], [10.434, 5.229, 23.482], [3.434, 2.785, 23.536], [6.934, 8.035, 23.534], [0.935, 8.766, 16.901], [1.685, 5.19, 21.526], [7.14, 2.37, 17.808], [10.338, 5.503, 19.407], [10.286, 7.297, 16.601], [7.087, 1.254, 19.816], [5.948, 3.081, 16.271], [8.682, 5.19, 21.527], [8.684, 3.935, 23.109], [5.392, 1.11, 17.689], [10.434, 2.787, 23.534], [3.433, 8.035, 23.532], [5.184, 2.464, 21.719], [10.434, 8.038, 23.533], [6.638, 3.775, 19.28], [8.267, 6.204, 17.781], [5.167, 6.171, 17.794], [8.682, 10.44, 21.522], [0.816, 9.501, 15.13], [10.469, 1.254, 19.935], [10.464, 9.73, 18.396], [0.915, 3.59, 17.917], [8.683, 7.715, 21.718], [1.964, 5.965, 17.734], [3.392, 6.372, 19.874], [4.306, 1.916, 16.287], [5.062, 8.749, 18.128], [6.839, 6.345, 19.914], [6.871, 7.69, 18.006], [6.933, 1.35, 22.009], [2.146, 1.285, 17.437], [10.043, 2.233, 12.481], [10.433, 10.478, 23.475], [1.685, 9.186, 23.106], [5.183, 10.437, 21.524], [1.685, 2.467, 21.719], [3.526, 7.524, 18.093], [1.853, 4.802, 19.362], [5.185, 5.188, 21.524], [6.935, 2.785, 23.535], [6.934, 10.476, 23.48], [5.184, 9.183, 23.108], [7.343, 8.54, 16.367], [8.684, 2.466, 21.718], [3.433, 1.35, 22.01], [10.673, 3.498, 13.792], [1.683, 7.715, 21.717], [10.161, 5.379, 17.144], [10.433, 6.601, 22.01], [5.185, 3.934, 23.108], [5.98, 8.169, 11.84], [6.04, 9.65, 15.171], [0.573, 4.895, 15.478], [7.521, 1.701, 11.999], [0.585, 2.291, 15.432], [2.573, 5.556, 15.63], [10.315, 5.475, 12.948], [3.54, 3.798, 19.206], [2.768, 9.28, 14.261], [5.384, 10.421, 19.396], [2.878, 3.375, 16.159], [1.248, 6.77, 12.004], [7.089, 9.011, 13.459], [4.672, 8.207, 14.204], [8.39, 0.927, 17.551], [4.59, 5.587, 14.806], [3.46, 0.94, 19.926], [6.741, 4.931, 15.26], [9.126, 8.563, 14.442]]}, "run_times": ["melt and quench of 2 cells with the learned potential PET-MAD, 64 runs (163 atoms): 2,431 to 6,362 s each on 4 vCPUs (AMD EPYC, Intel Xeon).", "r²SCAN relaxation, 128 runs (163 atoms): 152 to 1,458 s each on 16 vCPUs (AMD EPYC, Intel Xeon).", "HSE06 single point, 4 runs (163 atoms): 861 to 1,273 s each on 16 vCPUs (AMD EPYC, Intel Xeon)."]}